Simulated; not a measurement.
{"formula": "K2NaInBr6", "space_group": "P2_1/c", "property": "band gap", "method": {"name": "HSE06, without phonons or spin–orbit coupling, but for the values that name the coupling", "program": "dft", "known_error": "In our tests on 31 oxides and halides of Zn, Cd, Ga, In, Ge, Sn or Sb, HSE06's gap was nearly always narrower than the measured one, by 0.55 eV on average."}, "notes": ["The change that spin–orbit coupling makes to the gap is from HSE06 made self-consistent with it.", "Coordinates of k are in the reciprocal axes of the conventional cell."], "structure": {"cell": {"a": 7.347, "b": 7.845, "c": 12.915, "beta": 124.24}, "sites": [["K", "4e", 0.2196, 0.0862, 0.7513], ["Na", "2a", 0, 0, 0], ["In", "2d", 0.5, 0, 0.5], ["Br", "4e", 0.1482, 0.1812, 0.4504], ["Br", "4e", 0.2752, 0.7054, 0.4517], ["Br", "4e", 0.3621, 0.0186, 0.2594]], "relaxed_in": "r²SCAN+rVV10", "starting_structure": "a calculated one from the Alexandria database"}, "values": {"band_gap_eV": 3.83, "gap_type": "indirect", "valence_top_at": "zone-boundary point k = (0.5, 0, 0)", "conduction_bottom_at": "Γ", "least_direct_gap_eV": 3.9, "least_direct_gap_at": "Γ", "band_gap_with_spin_orbit_eV": 3.72, "gap_type_with_spin_orbit": "indirect, but nearly direct", "least_direct_gap_with_spin_orbit_eV": 3.73}, "ground_state": {"method": "r²SCAN+rVV10", "program": "dft", "energy_above_hull_meV_per_atom": 0, "band_gap_eV": 3.19, "magnetic_order": "none"}, "notes_on_the_results": {"notes": ["The remaining notes are on the crystal's structure and ground state.", "An estimate puts this formula's other structure higher. It rests on a stored DFT result in the DFT code's r²SCAN, shifted by a fit to the scale of the DFT code's r²SCAN+rVV10. Only the shift depends on a structure that a learned potential relaxed."]}, "run_times": {"this_property": ["HSE06 single point with band energies (20 atoms, 8 k-points, bands at 5 k-points): 39 s on 16 vCPUs (Intel Xeon).", "r²SCAN+SOC single point with band energies (20 atoms, 12 k-points, with a search for the band edges over many further k-points): 24 s on 16 vCPUs (Intel Xeon).", "HSE06+SOC single point with band energies (20 atoms, 8 k-points, bands at 1 k-point): 58 s on 32 vCPUs (Intel Xeon).", "r²SCAN single point (20 atoms, 18 k-points): 15 s on 4 vCPUs (Intel Xeon).", "r²SCAN single point (20 atoms, 72 k-points): 13 s on 16 vCPUs (Intel Xeon).", "r²SCAN single point with band energies, 2 runs (20 atoms, 18 k-points): 18 s (bands at 45 k-points) and 34 s (bands at 54 k-points) on 16 vCPUs (Intel Xeon).", "Together these used 66 vCPU-minutes."]}}